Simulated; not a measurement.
{"formula": "RaCmCl5", "space_group": "C2/c", "property": "relaxed structure and formation energy", "method": {"name": "r²SCAN+rVV10", "program": "dft", "known_error": "On compounds of Pa to Cm in our tests, with or without rVV10, it missed over 50 measured formation enthalpies by 0.07 to 0.08 eV per atom and 147 volumes by 2.2% on average."}, "notes": ["DFT took every step of the relaxation. No distortion of lower symmetry was looked for, except any that an order of spins or orbitals brings, so the crystal may be unstable against one.", "The values with spin–orbit coupling rest on a further run, with no atom moved and the spins started along c. All the others leave it out. With Pa to Cm we haven't tested the coupling's effect on the formation energy against measurement, and it can differ much between functionals and between programs.", "The hull is built from a list of measured and predicted phases of these elements, in the same method. Most of those were relaxed by a learned potential and then loosely by DFT, which in a few left the potential's cell as it was.", "In our tests the cohesive energies of Th to Cm missed by up to 1 eV per atom.", "The density takes Cm's mass number as 247.", "A label such as Cl1 counts that element's sites, in the structure's order.", "The formation energy is relative to bcc Ra, antiferromagnetic distorted double hcp Cm and Cl₂ molecules.", "Our list of phases has no other structure of this formula, so none was compared.", "Nearly all the compounds of Cm and Ra from which the hull is built are copies of like elements' compounds, so a missing competing phase is likelier than usual.", "Radium and curium have no stable isotopes, so this crystal is radioactive.", "The gap of a halide in r²SCAN+rVV10 is typically 25 to 35% too narrow, by our tests.", "With spin–orbit coupling a gap in r²SCAN+rVV10 is usually too narrow, so it needn't be nearer the real one than the gap without.", "r²SCAN+rVV10 can choose the wrong magnetic order, or give one to a crystal that really has none."], "caution": "Some of these results are doubtful; see the notes after them.", "structure": {"cell": {"a": 5.585, "b": 19.519, "c": 6.916, "beta": 92.65}, "sites": [["Ra", "4e", 0, 0.1714, 0.25], ["Cm", "4e", 0, 0.4229, 0.25], ["Cl", "4e", 0, 0.8721, 0.25], ["Cl", "8f", 0.0084, 0.3119, 0.9969], ["Cl", "8f", 0.2453, 0.4688, 0.5953]], "relaxed_in": "r²SCAN+rVV10", "before_relaxation": {"source": "a guess, made by putting other elements into another crystal's structure, with its cell estimated from like compounds, by learned potentials and a fit to DFT's volumes", "space_group": "C2/c", "cell": {"a": 5.647, "b": 19.489, "c": 6.922, "beta": 92.53}, "sites": [["Ra", "4e", 0, 0.1719, 0.25], ["Cm", "4e", 0, 0.4229, 0.25], ["Cl", "4e", 0, 0.8726, 0.25], ["Cl", "8f", 0.007, 0.3111, 0.9978], ["Cl", "8f", 0.2434, 0.4677, 0.5975]]}}, "values": {"formation_energy_eV_per_atom": -2.796, "energy_above_hull_meV_per_atom": 0, "cohesive_energy_eV_per_atom": 4.56, "band_gap_eV": 3.63, "gap_is_direct": false, "least_direct_gap_eV": 3.87, "density_g_per_cm3": 5.74, "volume_Å3_per_atom": 26.9, "magnetic_order": "ferromagnetic", "kind_of_order_is_decided_in_this_method": false, "net_moment_μB_per_formula_unit": 7.0, "formation_energy_with_spin_orbit_eV_per_atom": -2.78, "band_gap_with_spin_orbit_eV": 3.37, "dimensions_of_bonding": 3, "is_polar": false, "nearest_neighbours_Å": {"Cm–Cl": 2.76, "Ra–Cl": 3.24}, "neighbours": {"Ra": "10 Cl at 3.24 to 3.56 Å", "Cm": "8 Cl at 2.76 to 2.96 Å [CmCl₈ square antiprism]", "Cl1": "2 Cm at 2.96 Å (141° apart) and 2 Ra at 3.56 Å", "Cl2": "1 Cm at 2.79 Å and 3 Ra (1 at 3.25, 1 at 3.26 and 1 at 3.32 Å)", "Cl3": "2 Cm at 2.76 and 2.84 Å (110° apart) and 1 Ra at 3.24 Å"}, "lowest_mixture_of_other_formulas": [{"formula": "Ra2CmCl7", "space_group": "P2_1/c", "share_of_atoms": 0.714, "formation_energy_eV_per_atom": -2.849, "structure_is_by_analogy": true}, {"formula": "CmCl3", "space_group": "P6_3/m", "share_of_atoms": 0.286, "formation_energy_eV_per_atom": -2.631}], "energy_above_that_mixture_meV_per_atom": -9}, "notes_on_the_results": {"notes": ["Two compounds that might be among its lowest competing phases, Ra₄Cm₃Cl₁₆ (structure by analogy, space group R-3, with 46 atoms in its primitive cell) and Ra₉Cm₆Cl₃₄ (structure by analogy, space group I4/m, with 49 atoms in its primitive cell), went uncalculated, so the energy above the hull may be too low.", "Another state ties with parallel spins, which are shown by convention.", "The lowest orders that were compared lie within 1 meV per magnetic atom of each other, so in this method the crystal would order only below about 10 K, if at all, unless other pairs of spins couple more strongly.", "Through its 10 Cl, Ra shares faces with 2 Cm, edges with 6 Ra and 3 Cm, and corners with 2 Ra and 2 Cm. Through its 8 Cl, Cm shares faces with 2 Ra, edges with 3 Ra and 2 Cm, and corners with 2 Ra and 2 Cm.", "The relaxed crystal is itself among the listed phases, one built by analogy with a form of BaGdCl₅.", "The magnetic order is undecided, since the lowest states are too close to rank with confidence.", "The gap depends on the order: in r²SCAN+rVV10 and on the same k-points, another state, with opposed spins and no net moment, has a gap that is 0.11 eV wider.", "The band gap runs from the top of the valence bands at Γ in the majority spin to the bottom of the conduction bands at the zone-boundary point k = (0.5, 0.5, 0) in the other. The least direct gap within one spin lies at Γ. Here k is in the reciprocal axes of the conventional cell."]}, "run_times": {"relaxation_and_ground_state": ["r²SCAN+rVV10 single point, 13 runs (spin-polarised): from 13 s (28 atoms, 12 k-points, light settings) to 2.6 min (28 atoms, 72 k-points) on 16 vCPUs, summing to 9.9 min.", "r²SCAN+rVV10 single point, 2 runs (14 atoms, 24 k-points, spin-polarised, light settings): 70 to 73 s each on 4 vCPUs (Intel Xeon).", "r²SCAN+rVV10 relaxation (14 atoms, 36 k-points, spin-polarised, 6 steps): 2.3 min on 16 vCPUs (Intel Xeon).", "r²SCAN+rVV10 single point with band energies, 3 runs (14 atoms, spin-polarised): from 44 s (144 k-points, bands at 27 k-points) to 1.7 min (144 k-points, bands at 85 k-points) on 16 vCPUs, summing to 3.3 min.", "r²SCAN+rVV10+SOC single point with band energies, 2 runs (14 atoms, 24 k-points): 4.7 min (with a search for the band edges over many further k-points) and 6.3 min (bands at 16 k-points) on 16 vCPUs.", "Together these used 7.2 vCPU-hours."]}}